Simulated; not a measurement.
{"formula": "TiNi", "space_group": "P-3", "property": "orbital make-up of the electronic states", "method": {"name": "r²SCAN, with Löwdin's projections of the states", "program": "our DFT code", "known_error": "In our tests on 61 crystals, our DFT code and VASP agreed within 0.05 eV on a centre and 1 point on a share nine times in ten, but another choice of orbitals often changes a share by 10 to 60% of itself, and typically moves a centre by 0.1 eV, or by 0.3 for an early metal's d and 0.7 for a metal's p."}, "notes": ["Our DFT code projects the states on free atoms' orbitals, made orthogonal by Löwdin's method, and our own script averages over energy, so counts and shares are approximate.", "A shell's centre is the mean energy of the middle 80% of its filled states, over all its element's atoms, and its marks are the means around their 10% and 90% points. Its count includes its share of the bonds, so a formally empty shell has one too.", "Energies are from the Fermi level, and states are counted down to −12 eV, or −17 for Ti 3d. A shell may have gaps between its marks, so its centre is a mean and needn't be a level. Weight in a distant band can pull a mark far out, and the centre too.", "Densities of states are of both spins, and are converged to about 5%, except beside narrow peaks and in dips. Those at the Fermi level are averaged over about 0.1 eV, so beside a steep edge they take in its tail.", "The rest of the states lies in shells that aren't named, such as most elements' outer s, or in no orbital, as between the atoms. Most metals' empty p shells aren't projected on, so their neighbours' counts and shares take in part of that weight.", "The remaining notes are on the crystal's structure and ground state.", "A real form can lie above another if it is made at high pressure or temperature. DFT can also misrank two forms, as r²SCAN puts rutile above anatase, and hcp Co above bcc."], "caution": "The crystal's structure or ground state is in some doubt; see the notes after the results.", "values": {"filled_shells": {"Ti 3d": {"electrons_per_atom": 3.0, "centre_eV": -2.14, "lower_mark_eV": -4.1, "upper_mark_eV": -0.3}, "Ni 3d": {"electrons_per_atom": 8.8, "centre_eV": -2.47, "lower_mark_eV": -3.6, "upper_mark_eV": -1.2}}, "states_at_the_fermi_level_per_eV_per_atom": 0.7, "mean_states_per_eV_per_atom_in_ranges_from_the_fermi_level": {"−1.5 to 0 eV": 0.82, "−0.3 to 0 eV": 0.92, "0 to 0.3 eV": 0.83, "0 to 1.5 eV": 1.09}, "shares_at_the_fermi_level_percent": {"Ti 3d": 59, "Ni 3d": 26, "the rest": 15}, "states_at_the_fermi_level_per_eV_per_atom_of_its_element": {"Ti 3d": 0.82, "Ni 3d": 0.37}}, "structure": {"cell": {"a": 7.222, "c": 5.313}, "sites": [["Ti", "1a", 0, 0, 0], ["Ti", "2d", "1/3", "2/3", 0.0513], ["Ti", "6g", 0.0145, 0.3464, 0.3489], ["Ni", "1b", 0, 0, 0.5], ["Ni", "2d", "1/3", "2/3", 0.5994], ["Ni", "6g", 0.0299, 0.3399, 0.8638]], "relaxed_in": "r²SCAN", "starting_structure": "a measured one from the Crystallography Open Database"}, "ground_state": {"method": "r²SCAN", "program": "our DFT code", "energy_above_hull_meV_per_atom": 34, "magnetic_order": "antiferromagnetic", "kind_of_order_is_decided_in_this_method": false}, "notes_on_the_results": {"notes": ["Within 1.5 eV of the Fermi level the density of states, per eV and atom and averaged over about 0.1 eV, is highest (1.51) at +0.55 eV. Within 1.5 eV of the Fermi level it is lowest (0.48) at −1.30 eV.", "The remaining notes are on the crystal's structure and ground state.", "The crystal lies 34 meV per atom above another structure of this formula, one from the Materials Project in space group P2_1/m.", "The magnetic order is undecided, since the lowest states are too close to rank with confidence. DFT often gives a metal weak moments that the real one lacks, so this one's may not be real."]}, "run_times": {"this_property": ["Our DFT code, r²SCAN single point with density of states (36 atoms, 144 k-points, 847-point k-mesh for the density of states, spin-polarised): 8.3 min on 16 vCPUs (Intel Xeon)."]}}